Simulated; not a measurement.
{"formula": "ZnGa4Al4", "space_group": "I4/mmm", "property": "relaxed structure and formation energy", "method": {"name": "r²SCAN", "program": "dft", "known_error": "On alloys and other crystals with few anions or none in our tests, it missed measured formation enthalpies by 0.05 eV per atom and volumes by 1.5% on average. Its competing phases and elements may have used any of our builds. Put on one zero, their energies agreed within 0.13 meV per atom in nine of ten, but about one magnetic run in fifty ended in another state."}, "notes": ["A learned potential took the relaxation's first steps, and DFT finished it. No distortion of lower symmetry was looked for, except any that an order of spins or orbitals brings, so the crystal may be unstable against one.", "The hull is built from a list of measured and predicted phases of these elements, in the same method. Most of those were relaxed by a learned potential and then loosely by DFT, which in a few left the potential's cell as it was.", "The states at the Fermi level are averaged over about 0.1 eV.", "The formation energy is relative to hcp Zn, α-Ga and fcc Al.", "Our list of phases has no other structure of this formula, so none was compared."], "values": {"formation_energy_eV_per_atom": 0.096, "energy_above_hull_meV_per_atom": 96, "cohesive_energy_eV_per_atom": 2.93, "band_gap_eV": 0.0, "states_at_fermi_level_per_eV_per_atom": 0.37, "unenhanced_sommerfeld_coefficient_mJ_per_K2_per_mol_of_atoms": 0.87, "density_g_per_cm3": 5.07, "volume_Å3_per_atom": 16.46, "magnetic_order": "none", "dimensions_of_bonding": 3, "is_polar": false, "nearest_neighbours_Å": {"Zn–Ga": 2.8, "Ga–Al": 2.81}, "neighbours": {"Zn": "4 Ga at 2.80 Å and 8 Al at 2.83 Å [cuboctahedron]", "Ga": "1 Zn at 2.80 Å, 6 Al (4 at 2.81 and 2 at 2.89 Å) and 5 Ga (4 at 2.92 and 1 at 3.03 Å) [cuboctahedron]", "Al": "6 Ga (4 at 2.81 and 2 at 2.89 Å), 2 Zn at 2.83 Å and 4 Al (2 at 2.85 and 2 at 2.87 Å) [cuboctahedron]"}, "shortest_distances_of_other_pairs_Å": {"Zn–Zn": 3.97}, "lowest_mixture_of_other_formulas": [{"formula": "Al", "share_of_atoms": 0.444}, {"formula": "Ga", "share_of_atoms": 0.444}, {"formula": "Zn", "share_of_atoms": 0.111}], "energy_above_that_mixture_meV_per_atom": 96}, "structure": {"cell": {"a": 8.635, "c": 3.973}, "sites": [["Zn", "2a", 0, 0, 0], ["Ga", "8i", 0.3248, 0, 0], ["Al", "8h", 0.3351, 0.3351, 0]], "relaxed_in": "r²SCAN", "before_relaxation": {"source": "a calculated one from the Alexandria database", "space_group": "I4/mmm", "cell": {"a": 8.644, "c": 4.138}, "sites": [["Zn", "2a", 0, 0, 0], ["Ga", "8i", 0.324, 0, 0], ["Al", "8h", 0.3345, 0.3345, 0]]}}, "notes_on_the_results": {"notes": ["No moments survive from a start with parallel spins."]}, "run_times": {"relaxation_and_ground_state": ["The learned potential PET-MAD, first guess at the structure, which DFT may not use (9 atoms): 18 s on 4 vCPUs (AMD EPYC).", "r²SCAN single point, 4 runs (9 atoms): from 6 s (192 k-points, light settings) to 14 s (648 k-points) on 4 vCPUs (Intel Xeon), summing to 40 s.", "r²SCAN relaxation, 2 runs (9 atoms): 8 s (320 k-points, 7 steps) and 19 s (648 k-points, 13 steps) on 16 vCPUs (Intel Xeon).", "r²SCAN single point with band energies (9 atoms, 320 k-points, bands at 150 k-points): 6 s on 16 vCPUs (AMD EPYC).", "Together these used 13 vCPU-minutes."]}}